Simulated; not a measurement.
{"property": "core-level binding energies and their shifts (XPS)", "surface": "hydroxylated monoclinic HfO₂(-111), with 2.3 terminal OH, 2.3 bridging OH and 2.3 H₂O per nm²", "species": "pyridine (pyridine), adsorbed whole. Its N is bonded to 1 Hf of the surface.", "structure_from": "r²SCAN+rVV10 in our DFT code relaxed it, after a search with a learned potential. It's the lowest structure found in which the adsorbate stays whole, and its reactions, which may lead lower, weren't searched for. In that functional it lies at -1.25 eV from the clean slab and the free adsorbate.", "series": ["Core levels after adsorption of pyridine on monoclinic HfO₂(-111), changing how the surface is ended"], "slab": "The slab was cut from the bulk crystal, with 3 trilayers, of which the lowest is held. Water was partly split on it, at places that were sought with the learned potential PET-MAD and ranked in r²SCAN+rVV10. Its back has the same ending, which is held too. Here its cell has 29 H, 84 O, 36 Hf, 5 C and N in all, on 1.31 nm², which makes 0.76 of the added species per nm².", "definition": "A binding energy is the energy that takes one electron out of that atom's core shell, with the other electrons relaxed and the nuclei held, as in the main line of an X-ray photoelectron spectrum (XPS). It counts from the clean face's vacuum level, with the substrate's own lines held where they are on the clean face, as spectra are aligned in practice. A measured spectrum counts from the sample's Fermi level, and so lies several eV lower, so it's the distances between the lines here, the substrate's included, that compare with one. A shift is this line less the other, so that a positive one is a higher binding energy. Its initial-state part is the change in the depth of the shell's Kohn–Sham level without a hole, and its final-state part is the rest, which is negative where the hole is better screened. Satellites, multiplets and vibrations are left out.", "method": "Plane-wave PAW DFT in VASP 6.6.1, in r²SCAN, HSE06 and PBEsol, all on that one structure, with a cutoff of 450 eV, real-space projectors, Gaussian smearing of 0.05 eV, the Γ point, and the Coulomb kernel cut off across the vacuum. The PAW files are H, O, Hf_sv_GW, C and N_GW. Each energy is the difference of two self-consistent total energies, with and without the hole (ΔSCF). The hole is spherical and has no spin, and the rest of the core is frozen. The runs have no spin. The electron leaves the slab. Our own classical correction turns the thin slab, with a hole in every cell, into a thick solid with one hole. It treats the hole as a charge in a layered dielectric (after Komsa and Pasquarello, Phys. Rev. Lett. 110, 095505, 2013), whose permittivity is the slab's own answer to a field in r²SCAN. With a hole the bands' fillings are held, with few or no empty bands, so VASP's warnings of too few bands and of their order are expected. The energy is minimised until a step gains under 3 meV, or for at most 16 steps (twice, if those still gain over 30), in PBEsol from the ground state's orbitals, and then in each other functional from the last one's. That aims at the state which grows out of the ground state, though where the hole pulls an empty level down, electrons can drift into it. Charges are Bader's, from critic2, and count the hole's own. They're only a rough guide to a shift, since a hole makes its atom's basin swell, and the border between two atoms of one element moves easily. So a species' gain of Bader electrons overstates what the hole draws from the slab, most of all where its atom is bonded to the surface. A bond here is a distance within about 0.4 Å of the sum of two covalent radii.", "scale": "The calculation gives only differences, so each functional is made to match one measured line of each element, which no shift depends on: N 1s at 405.52 eV in NH3 gas (as given by Jana and Herbert, 2023); C 1s at 290.84 eV in CH4 gas (as given by Wang and Chong, 2025); Hf 4f7/2 at 14.2 eV from the Fermi level in hafnium (as given by the X-Ray Data Booklet), with HSE06 made to match r²SCAN on HfCl4 gas instead; O 1s at 539.9 eV in H2O gas (as given by Ozaki et al., 2016). ", "known_errors": "Our lab check was on OH, water and small molecules on oxides, half of them on TiO₂. r²SCAN missed 14 measured shifts between two lines of one element in one sample by 0.30 eV on average, or 11% of their mean size (HSE06 by 0.31 eV and PBEsol by 0.29 eV), and by 1.1 at most, and had the right sign in 14 of the 14 of 0.2 eV or more. It missed 4 distances between lines of unlike elements by 0.34 eV on average, or 0.16% (HSE06 by 0.26 eV and PBEsol by 0.53 eV), and by 0.5 at most. That met our own marks. It had no case like this one, with such a species on this sort of substrate, so these values' errors may be larger. A transition metal's own line in a compound is less sure: r²SCAN missed 6 measured shifts of Ti, Cr, Fe and Co between gases by 0.45 eV on average, or 18% (HSE06 by 0.30 eV). The scale of Hf is set in a metallic crystal, and carries over to other materials less well. On such scales r²SCAN's binding energies of gases were off from measurements by -0.1 to +0.1 eV for Sn, -1.2 to -0.3 eV for Ti, -1.1 to -0.3 eV for Cr, +0.3 to +0.4 eV for Fe and +0.2 to +0.9 eV for Co (at most 0.3%), and no other element was tested. A distance between such a line and another element's has that error too, and shifts between like compounds should be surer. On the molecules by which we chose the PAW files, r²SCAN's shifts differed on average from those of all-electron PySCF, whose whole core relaxes, by 0.04 eV for N (1%; 8 molecules; 0.02 eV in the final-state part alone), 0.05 eV for C (1%; 10 molecules; 0.03 eV in the final-state part alone), 0.04 eV for Hf (2%; 3 molecules; 0.25 eV in the final-state part alone) and 0.03 eV for O (2%; 8 molecules; 0.05 eV in the final-state part alone). In tests on a few insulators and semiconductors, a line moved by 0.03 eV on average and 0.16 at most with the holes twice as far apart, at the same coverage (21 holes, in PBEsol); by 0.03 eV on average and 0.10 at most with a thicker slab (9 holes, in PBEsol); by 0.01 eV on average and 0.08 at most with a finer k-mesh (15 holes, in PBEsol); by 0.03 eV on average and 0.13 at most with a cutoff of 600 eV and exact projectors (9 holes, in r²SCAN). Between our thin slabs of one compound, the distance of the substrate's own lines from each other varies by up to about 0.4 eV (0.7 in SrTiO₃). No shift of a surface species from a free molecule was checked against measurements, and such a one also has the error of the face's vacuum level. The lines are for this coverage, and include the field of the species in the other cells. In three PBEsol tests outside metals, a quarter of the coverage moved a line by 0.14 to 0.37 eV, or 14 to 27% of the species' change to the vacuum level. A line also depends on its structure: bonds 0.02 Å shorter moved one molecule's Hf 4f by 0.22 eV.", "substrate": {"about": "Its own lines are of a hole on one atom near the clean slab's middle, which is only 5 Å under its outermost atoms, moved by their initial-state shifts to the mean of that element's atoms there.", "binding_energy_eV": {"Hf 4f7/2": {"r²SCAN": 20.85, "HSE06": 20.83, "PBEsol": 20.5}, "O 1s": {"r²SCAN": 534.74, "HSE06": 534.72, "PBEsol": 534.89}}, "standard_deviation_of_those_atoms'_levels_in_r²SCAN_eV": {"Hf": 0.04, "O": 0.27}, "electronic_permittivity_in_the_slab's_middle_in_r²SCAN": 4.5, "change_of_the_vacuum_level_from_the_clean_face's_in_r²SCAN_eV": -0.85}, "lines": [{"line": "N 1s", "atom": "N1", "which_is": "N in pyridine, bonded to 2 C, and to Hf of the surface", "atoms_like_it_with_itself": 1, "bond_lengths_ang": {"C": [1.34, 1.34], "surface Hf": [2.48]}, "height_over_the_clean_face's_outermost_heavy_atom_ang": 0.5, "binding_energy_eV": {"r²SCAN": 404.91, "HSE06": 404.98, "PBEsol": 404.96}, "shifts": [{"from": "free pyridine's N bonded to 2 C", "eV": {"r²SCAN": 0.33, "HSE06": 0.37, "PBEsol": 0.27}, "initial-state_part_in_r²SCAN_eV": 1.74, "final-state_part_in_r²SCAN_eV": -1.41}], "in_r²SCAN": {"bader_charge_without_and_with_the_hole_e": [-1.35, -1.21], "species'_gain_of_bader_electrons_with_the_hole": 0.15, "correction_for_the_hole's_images_already_included_eV": 2.88}}, {"line": "C 1s", "atom": "C2", "which_is": "C in pyridine, bonded to H, N and C", "atoms_like_it_with_itself": 2, "bond_lengths_ang": {"H": [1.08], "N": [1.34], "C": [1.39]}, "height_over_the_clean_face's_outermost_heavy_atom_ang": 1.0, "binding_energy_eV": {"r²SCAN": 291.06, "HSE06": 291.17, "PBEsol": 291.03}, "shifts": [{"from": "free pyridine's C bonded to H, N and C", "eV": {"r²SCAN": -0.28, "HSE06": -0.23, "PBEsol": -0.37}, "initial-state_part_in_r²SCAN_eV": 0.99, "final-state_part_in_r²SCAN_eV": -1.27}], "in_r²SCAN": {"bader_charge_without_and_with_the_hole_e": [0.53, -0.71], "species'_gain_of_bader_electrons_with_the_hole": 0.15, "range_of_the_like_atoms'_initial-state_shifts_from_this_one_eV": [0.0, 0.09], "correction_for_the_hole's_images_already_included_eV": 2.89}}, {"line": "C 1s", "atom": "C3", "which_is": "C in pyridine, bonded to H and 2 C", "atoms_like_it_with_itself": 3, "bond_lengths_ang": {"H": [1.08], "C": [1.38, 1.39]}, "height_over_the_clean_face's_outermost_heavy_atom_ang": 2.6, "binding_energy_eV": {"r²SCAN": 290.65, "HSE06": 290.72, "PBEsol": 290.67}, "shifts": [{"from": "free pyridine's C bonded to H and 2 C (the one at 290.70 eV in r²SCAN, 1.39 and 1.39 Å from its heavy neighbours)", "eV": {"r²SCAN": -0.06, "HSE06": -0.02, "PBEsol": -0.14}, "initial-state_part_in_r²SCAN_eV": 1.03, "final-state_part_in_r²SCAN_eV": -1.09}], "in_r²SCAN": {"bader_charge_without_and_with_the_hole_e": [0.01, -1.24], "species'_gain_of_bader_electrons_with_the_hole": 0.13, "range_of_the_like_atoms'_initial-state_shifts_from_this_one_eV": [-0.06, 0.3], "correction_for_the_hole's_images_already_included_eV": 2.99}}, {"line": "Hf 4f7/2", "atom": "Hf4", "which_is": "surface Hf bonded to 6 O, and to N of the species", "atoms_like_it_with_itself": 1, "bond_lengths_ang": {"O": [2.05, 2.06, 2.14, 2.18, 2.18, 2.19], "species N": [2.48]}, "height_over_the_clean_face's_outermost_heavy_atom_ang": -1.9, "binding_energy_eV": {"r²SCAN": 21.07, "HSE06": 21.07, "PBEsol": 20.71}, "shifts": [{"from": "the substrate's own line", "eV": {"r²SCAN": 0.22, "HSE06": 0.24, "PBEsol": 0.21}, "initial-state_part_in_r²SCAN_eV": 0.15, "final-state_part_in_r²SCAN_eV": 0.07}], "in_r²SCAN": {"bader_charge_without_and_with_the_hole_e": [2.66, 2.8], "correction_for_the_hole's_images_already_included_eV": 2.46}}], "agreement_of_the_functionals": {"shifts_whose_sign_they_agree_on": 3, "shifts_whose_sign_they_disagree_on": 0, "other_shifts_within_0.1_eV_of_zero_in_one_or_more": 1, "their_mean_span": "0.10 eV, or 44% of the shifts' mean size"}, "clean_face's_top_atoms'_binding_energies_in_r²SCAN_eV": ["Hf bonded to 6 O, 2.1 Å deep: 21.13", "Hf bonded to 7 O, 2.6 Å deep: 21.05"], "structure": {"about": "In Å, with z along the outward normal. The atoms with lines are numbered, and the rest of the species and the slab's nearest atoms follow.", "cell_ang": [[11.87, 0.0, 0.0], [-4.945, 11.033, 0.0], [0.0, 0.0, 26.0]], "atoms": ["N1 0.00 0.00 0.00", "C2 -1.03 0.71 0.49", "C3 0.19 -1.08 2.13", "Hf4 0.54 -0.02 -2.42", "C -0.89 -0.37 2.62", "C -1.50 0.55 1.78", "C 0.60 -0.87 0.83", "H -1.25 -0.52 3.63", "H -2.34 1.15 2.11", "H -1.47 1.43 -0.19", "H 1.46 -1.38 0.41", "H 0.71 -1.81 2.74", "H 1.08 -3.21 -0.37", "O 1.82 1.55 -2.73", "O 1.56 -0.93 -3.97", "O -0.57 1.83 -2.07", "O -1.19 0.00 -3.67", "O 2.33 -0.87 -1.48", "O -0.40 -1.98 -2.18", "H 2.83 -0.13 -1.07", "O -3.37 2.80 -1.45", "H -2.87 3.55 -1.08", "H -1.96 -1.88 -0.27", "O 0.71 -4.10 -0.47", "Hf -2.30 1.84 -3.16", "H -4.50 0.60 -0.43", "O -2.76 -1.85 -0.80", "Hf 3.30 -1.84 -3.13", "Hf -2.43 -1.59 -2.85", "Hf 0.70 3.38 -2.70", "H 1.51 -4.71 -0.46", "O 1.37 3.36 -0.48", "H -4.06 -0.90 -0.45", "O -3.53 0.27 -2.77", "H 2.16 2.75 -0.45"]}, "run_times": ["the ground state of a slab in VASP, in PBEsol and then r²SCAN and then HSE06, with its answer to a field (155 atoms): 3,680 s on 16 vCPUs (Intel Xeon).", "a core hole of a slab in VASP, in PBEsol and then r²SCAN and then HSE06, 4 runs (155 atoms): 2,329 to 2,884 s each on 16 vCPUs (AMD EPYC, Intel Xeon)."]}